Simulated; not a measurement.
{"formula": "WO2", "space_group": "P4_2/mnm", "property": "phonon-limited electrical resistivity", "method": {"name": "An attempt at harmonic phonons and their coupling to the electrons by linear response in PBEsol, with spin–orbit coupling, and then at the Boltzmann equation, whose result our own script scales to the converged plasma energy", "program": "dft"}, "notes": ["The second relaxation has no spin–orbit coupling.", "It's in PBEsol since the DFT code's linear response in r²SCAN doesn't take spin–orbit coupling."], "caution": "Some of these results are doubtful; see the notes after them.", "structure": {"cell": {"a": 4.965, "c": 2.676}, "sites": [["W", "2a", 0, 0, 0], ["O", "4f", 0.2798, 0.2798, 0]], "relaxed_in": "r²SCAN", "starting_structure": "a calculated one from the Materials Project"}, "values": {"resistivity_300K_microohm_cm": null}, "ground_state": {"method": "r²SCAN", "program": "dft", "energy_above_hull_meV_per_atom": 88, "magnetic_order": "none"}, "notes_on_the_results": {"notes": ["No value is given. In PBEsol it has an imaginary harmonic phonon, of 23.9i meV at q = (0, 0, 0.5) in the reciprocal axes of the cell that is given. The crystal may distort, or be held by its atoms' own motion, or the functional may be wrong. Over the two modes of that frequency, W has 72% of the atoms' mean square displacement and O 28%. That displacement is 72% along c and 28% in the plane of a and b. Of the mean square motion between W and its nearest neighbours (O), 11% is along the bonds and the rest across them. The run stops at the first phonon past about 2.5i meV, so any that it hadn't reached may be more strongly imaginary. There were 2 runs, in which the phonons' mesh, the k-points and the Fermi surface's mesh stood for supercells of the following widths. At 13, 27 and 80 Å, some phonons came out imaginary between the calculated wavevectors, and λ was 0.63. At 15, 30 and 99 Å, a calculated phonon was imaginary, at 23.9i meV. The last run that gave numbers is the one at 13, 27 and 80 Å.", "The run's numbers follow all the same. They may be far off.", "The DFT code relaxed the crystal again in PBEsol, where its volume is 0.6% smaller. Linear response gave its harmonic phonons and their coupling to the electrons, with spin–orbit coupling, on a mesh that stands for a supercell 13 Å wide. The electrons' smearing of 0.4 eV, with which the phonons were calculated, can hide a weak charge-density wave. For the sums over the Fermi surface, the phonons and their coupling were interpolated onto a much denser mesh.", "By the Boltzmann equation, phonons give a perfect crystal 40.5 μΩ cm at 300 K, as the inverse of its mean conductivity. It is 33.8 in the plane of a and b, and 67.3 along c.", "Carriers, in PBEsol: a plasma energy of 3.56 eV, 0.24 states per eV per atom at the Fermi level, and a root mean square speed of 0.47 × 10⁶ m/s. The plasma energy is a root mean square over directions. It is 3.17 in the plane of a and b, and 4.24 along c. The density of states is averaged over much less than 0.1 eV, and a mean over that range differs from it.", "Scattering: λ = 0.63, and λ_tr = 0.71 with each collision counted by how much it turns the current. Half of λ_tr comes from phonons under 11.2 meV. The lifetime, by Drude's formula, is 9.50 fs.", "In μΩ cm, the resistivity is 1207 λ_tr over the square of the plasma energy in eV, times 0.90 for how fully 300 K excites the phonons, and times 0.66 for the rest: the current favours the states that scatter least, and the bands change within kT of the Fermi level. With only the temperature and the phonons' excitation changed, as in Ziman's formula, it rises by 0.385% per K at 300 K, and falls to 7.2 μΩ cm at 77 K, where that formula errs high. Half of the resistivity at 77 K comes from phonons under 8.1 meV.", "The mean free path, weighted by the current, is 7.17 nm. A square wire 8 nm wide along a, the best of three directions at right angles, would have 57.1 μΩ cm, if its walls scatter every electron diffusely. Wires in other directions may differ: in our two tests on cubic metals, they gave up to 7% more in NiAl, and about twice as much in ReO₃.", "By Drude's formula, the resistivity is scaled from the plasma energy on the Fermi surface's mesh to the converged one. The mean free path isn't scaled, and its change with the mesh isn't given. With an eighth of the points on the mesh for the Fermi surface, the resistivity comes out within 1%, and changes by up to 15% along single directions, and the wire's differs by 1%. That is usually mostly the coarser mesh's own error, and no error bar. The full mesh's density of states is within 3% of the converged one. These numbers are from the run at 13, 27 and 80 Å. The phonons were calculated directly at none of the wavevectors that would double the primitive cell, so an instability there could be missed. The usual correction of the interpolated phonons, from the Fermi surface's mesh, couldn't be had, so they are interpolated plainly, which can put λ a fifth or more off.", "The remaining notes are on the crystal's structure and ground state.", "The crystal's relaxation moved far from the starting structure.", "The crystal lies 88 meV per atom above another structure of this formula, one from the Materials Project in space group Pnma."], "on_the_method": {"known_error": "In our tests on 16 heavy metals it gave 0.6 to 1.3 times the measured resistivities, and typically 0.85 times. Those runs had passed the checks that this one failed."}}, "run_times": {"this_property": ["PBEsol single point, 2 runs (6 atoms): 4 s (160 k-points) and 8 s (1,274 k-points) on 4 vCPUs (AMD EPYC).", "PBEsol relaxation, 2 runs (6 atoms, 5 steps): 8 s (576 k-points) and 12 s (1,274 k-points) on 4 vCPUs (AMD EPYC).", "PBEsol+SOC DFPT electron–phonon coupling with its ground state, Boltzmann resistivity and Eliashberg equations (6 atoms, 360 k-points, 45-point q-mesh, 9,720-point fine k- and q-mesh): 67 min on 60 vCPUs (Intel Xeon).", "PBEsol+SOC DFPT electron–phonon coupling with its ground state, Boltzmann resistivity and Eliashberg equations, stopped early after an imaginary phonon (6 atoms, 432 k-points, 54-point q-mesh): 11 min on 60 vCPUs (Intel Xeon).", "Together these used 78 vCPU-hours."]}}